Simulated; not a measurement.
{"formula": "Ba6BiB3S12", "space_group": "P2_1/c", "property": "the gap in a hybrid made for molecules, with unscreened exchange at long range", "method": {"name": "a long-range corrected hybrid, starting from the crystal as relaxed in r²SCAN+rVV10", "program": "dft", "settings": {"hybrid": "LC-wPBE"}, "run_in": "LC-ωPBE", "as_run": ["The DFT code calculated the crystal as relaxed in r²SCAN+rVV10, with no atom moved, in LC-ωPBE, which has no exact exchange at short range and 100% at long range, on PBE."], "in_general": "CAM-B3LYP (Yanai et al., 2004) and LC-ωPBE (Vydrov and Scuseria, 2006) lack a crystal's screening. Spin–orbit coupling and zero-point motion are left out. Allowing for those, in our tests CAM-B3LYP's gaps were 1 to 3 eV too wide in semiconductors and main-group oxides, and LC-ωPBE's 4 to 5, reaching 5 and 7 with partly filled d shells. CAM-B3LYP was within about 1 eV in alkali halides and alkaline-earth fluorides. The DFT code gives the levels and the moments. Our own scripts find the band edges, taking levels between the k-mesh's points from a like hybrid of shorter range.", "caveats": ["Spin–orbit coupling, which is left out, may narrow this gap. In our tests on 266 insulators with bismuth, pooled over methods from PBE and r²SCAN to hybrids and G₀W₀, it took 0.45 eV off the gap in the median, and up to 1.7."]}, "notes": ["The DFT code calculated the crystal as relaxed in r²SCAN+rVV10, with no atom moved, in LC-ωPBE, which has no exact exchange at short range and 100% at long range, on PBE."], "structure": {"cell": {"a": 12.902, "b": 21.126, "c": 8.367, "beta": 101.57}, "sites": [["Ba", "4e", 0.0115, 0.158, 0.3689], ["Ba", "4e", 0.109, 0.6324, 0.6601], ["Ba", "4e", 0.2638, 0.0822, 0.0638], ["Ba", "4e", 0.2694, 0.0125, 0.5518], ["Ba", "4e", 0.3678, 0.638, 0.4065], ["Ba", "4e", 0.4849, 0.6665, 0.9723], ["Bi", "4e", 0.2604, 0.2451, 0.7392], ["B", "4e", 0.0573, 0.0061, 0.7694], ["B", "4e", 0.2365, 0.7203, 0.0293], ["B", "4e", 0.4711, 0.5316, 0.7339], ["S", "4e", 0.0783, 0.0185, 0.2401], ["S", "4e", 0.0931, 0.0853, 0.7101], ["S", "4e", 0.1104, 0.205, 0.0253], ["S", "4e", 0.1335, 0.7379, 0.3938], ["S", "4e", 0.1653, 0.5477, 0.3485], ["S", "4e", 0.2296, 0.6346, 0.0339], ["S", "4e", 0.2631, 0.1533, 0.4225], ["S", "4e", 0.3365, 0.5571, 0.732], ["S", "4e", 0.3462, 0.7401, 0.6617], ["S", "4e", 0.4093, 0.2061, 0.1149], ["S", "4e", 0.4342, 0.0886, 0.8154], ["S", "4e", 0.4943, 0.5493, 0.206]], "relaxed_in": "r²SCAN+rVV10", "starting_structure": "a measured one from the Crystallography Open Database"}, "values": {"band_gap_by_LC-ωPBE_in_eV": 8.23}, "notes_on_the_results": {"notes": ["Band gap (LC-ωPBE): 8.23 eV, indirect, from a point near k = (0.09, 0, −0.27) to a point near k = (0.15, 0, −0.12). At their nearest, the two edges' k-points lie 0.12 Å⁻¹ apart. The least direct gap is 8.25 eV, at a point near k = (0.15, 0, −0.12). Spin–orbit coupling, which is left out, may narrow this gap. In our tests on 266 insulators with bismuth, pooled over methods from PBE and r²SCAN to hybrids and G₀W₀, it took 0.45 eV off the gap in the median, and up to 1.7. r²SCAN+rVV10's own gap is 2.86 eV, and direct. Here k is in the reciprocal axes of the conventional cell."]}, "run_times": {"this_calculation": ["LC-ωPBE single point (88 atoms, 3 k-points): 17 min on 32 vCPUs (Intel Xeon).", "The DFT code, double-range-separated hybrid single point with band energies (88 atoms, 3 k-points, bands at 3 k-points): 3.3 h on 32 vCPUs (Intel Xeon).", "Together these used 113 vCPU-hours."]}}